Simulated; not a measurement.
{"material": "amorphous Ga₀.₅Si₀.₅O₁.₂₇N₀.₃₂ on 4H-SiC", "family": "amorphous insulators on GaN and silicon carbide", "design": {"channel": "4H-SiC", "host": "Si", "guest": "Ga", "share": 0.5, "nitrogen": 0.2}, "what": "one periodic stack of amorphous Ga₀.₅Si₀.₅O₁.₂₇N₀.₃₂ and 4H-SiC(0001), with two interfaces", "formula": "Ga22C120H24N16O65Si142", "method": "Quenched from the melt with the learned potential PET-MAD, and partly relaxed in r²SCAN with the channel's inner planes held. The barriers use this stack's line-up, HSE06 edges for the channel, and dielectric-dependent PBE0 edges for the vibrating glass. The channel is two mirrored halves, whose backs are capped with hydrogen and face each other across a gap.", "check_against_measurements": {"summary": "Barriers for holes were compared with 18 photoemission values from three groups, mostly of simple oxides on GaN. A change of insulator within one group's values was 0.63 eV off, against 1.03 eV for predicting no change, but among the metal oxides alone it was hardly better than predicting no change. Barriers for electrons failed the same check (1.6 eV off, no better than no change), and oxynitrides, the interface's own dipole and the other properties are unchecked.", "properties": {"barrier for holes": {"bar": "missed, with an error in a change of 0.63 eV, where 0.5 was allowed and predicting no change gives 1.03", "least_change_taken_as_resolved": "0.65 eV"}}, "failed": {"barrier for electrons": "an error in a change of 1.63 eV, against a bar of 0.50 and 1.60 for predicting no change"}}, "known_limit": "Against 12 measured cases on GaN and SiC, ten of this method's conduction edges were within about 0.8 eV, as often high as low. MgO's was about 3 eV too low, and that of an oxide of Al and Ti 1.5 eV too high. So a change in the barrier for electrons between insulators was no better than predicting none.", "caveats": ["By our own rule, a cell is partly crystallised if its cations' strongest Bragg peak is over half a perfect crystal's. Glassy ones have 0.15 to 0.4 of it, and some lie between.", "The hybrid's gaps of these glasses can miss those of real films by about 2 eV either way. Silica's is 9.9 eV against a measured 8.9 (Afanas'ev and Stesmans, 2000), and MgO's barriers on GaN are 2.3 eV for holes and 0.1 for electrons, against a measured 1.2 and 2.8 (Supardan and colleagues, 2019)."], "against_photoemission": "This very pair wasn't compared. In the check's SiO₂ on 4H-SiC, the insulator's conduction edge over the channel's valence edge is 0.13 eV above one group's measured value, and the barrier for holes is 0.88 eV above one group's measured value. Nitrogen moves the valence edge, and this design may miss by another amount.", "quench_ps": 13.8, "partly_crystallised": false, "strongest_bragg_peak_of_the_cations": 0.323, "barriers_ev": {"electrons": 0.49, "holes": 1.851}, "r2scan_gap_at_one_k_point_ev": 2.348, "largest_force_left_ev_angstrom": 0.087, "structure_from_learned_potential": {"lattice_angstrom": [[9.228, 5.328, 0.0], [-9.228, 5.328, 0.0], [0.0, 0.0, 45.553]], "sites_fractional": [["Si", 0.9962, 0.5052, 0.6023], ["Si", 0.1708, 0.8386, 0.6011], ["Si", 0.0048, 0.0097, 0.6011], ["Si", 0.1631, 0.3373, 0.5992], ["Si", 0.3337, 0.6738, 0.6029], ["Si", 0.3313, 0.172, 0.6008], ["Si", 0.5008, 0.5026, 0.6025], ["Si", 0.675, 0.8398, 0.603], ["Si", 0.4996, 0.0026, 0.6012], ["Si", 0.6611, 0.331, 0.6017], ["Si", 0.8373, 0.6772, 0.6014], ["Si", 0.829, 0.1697, 0.6011], ["C", 0.1662, 0.6694, 0.5879], ["C", 0.3344, 0.0053, 0.5876], ["C", 0.1669, 0.1714, 0.5861], ["C", 0.3345, 0.5062, 0.5891], ["C", 0.5043, 0.8364, 0.5889], ["C", 0.4986, 0.3365, 0.5877], ["C", 0.6683, 0.6713, 0.5887], ["C", 0.836, 0.0054, 0.5879], ["C", 0.6641, 0.1683, 0.5867], ["C", 0.8293, 0.5047, 0.5889], ["C", 0.0037, 0.8403, 0.5881], ["C", 0.9959, 0.3382, 0.5879], ["Si", 0.1666, 0.6668, 0.5465], ["Si", 0.3337, 0.0011, 0.5462], ["Si", 0.1664, 0.1668, 0.5455], ["Si", 0.3339, 0.5017, 0.5468], ["Si", 0.5012, 0.8337, 0.5468], ["Si", 0.4998, 0.3337, 0.5463], ["Si", 0.6669, 0.6673, 0.5467], ["Si", 0.8335, 0.0009, 0.5464], ["Si", 0.6658, 0.1667, 0.5459], ["Si", 0.8323, 0.501, 0.5467], ["Si", 0.0007, 0.8344, 0.5463], ["Si", 0.9988, 0.3342, 0.5463], ["C", 0.1667, 0.5, 0.5326], ["C", 0.3333, 0.8333, 0.5326], ["C", 0.1667, 1.0, 0.5326], ["C", 0.3333, 0.3333, 0.5326], ["C", 0.5, 0.6667, 0.5326], ["C", 0.5, 0.1667, 0.5326], ["C", 0.6667, 0.5, 0.5326], ["C", 0.8333, 0.8333, 0.5326], ["C", 0.6667, 1.0, 0.5326], ["C", 0.8333, 0.3333, 0.5326], ["C", 0.0, 0.6667, 0.5326], ["C", 0.0, 0.1667, 0.5326], ["Si", 0.1667, 0.5, 0.491], ["Si", 0.3333, 0.8333, 0.491], ["Si", 0.1667, 1.0, 0.491], ["Si", 0.3333, 0.3333, 0.491], ["Si", 0.5, 0.6667, 0.491], ["Si", 0.5, 0.1667, 0.491], ["Si", 0.6667, 0.5, 0.491], ["Si", 0.8333, 0.8333, 0.491], ["Si", 0.6667, 1.0, 0.491], ["Si", 0.8333, 0.3333, 0.491], ["Si", 0.0, 0.6667, 0.491], ["Si", 0.0, 0.1667, 0.491], ["C", 0.1667, 0.6667, 0.4772], ["C", 0.3333, 0.0, 0.4772], ["C", 0.1667, 0.1667, 0.4772], ["C", 0.3333, 0.5, 0.4772], ["C", 0.5, 0.8333, 0.4772], ["C", 0.5, 0.3333, 0.4772], ["C", 0.6667, 0.6667, 0.4772], ["C", 0.8333, 0.0, 0.4772], ["C", 0.6667, 0.1667, 0.4772], ["C", 0.8333, 0.5, 0.4772], ["C", 0.0, 0.8333, 0.4772], ["C", 0.0, 0.3333, 0.4772], ["Si", 0.1667, 0.6667, 0.4358], ["Si", 0.3333, 0.0, 0.4358], ["Si", 0.1667, 0.1667, 0.4358], ["Si", 0.3333, 0.5, 0.4358], ["Si", 0.5, 0.8333, 0.4358], ["Si", 0.5, 0.3333, 0.4358], ["Si", 0.6667, 0.6667, 0.4358], ["Si", 0.8333, 0.0, 0.4358], ["Si", 0.6667, 0.1667, 0.4358], ["Si", 0.8333, 0.5, 0.4358], ["Si", 0.0, 0.8333, 0.4358], ["Si", 0.0, 0.3333, 0.4358], ["C", 1.0, 0.5, 0.4221], ["C", 0.1667, 0.8333, 0.4221], ["C", 0.0, 0.0, 0.4221], ["C", 0.1667, 0.3333, 0.4221], ["C", 0.3333, 0.6667, 0.4221], ["C", 0.3333, 0.1667, 0.4221], ["C", 0.5, 0.5, 0.4221], ["C", 0.6667, 0.8333, 0.4221], ["C", 0.5, 1.0, 0.4221], ["C", 0.6667, 0.3333, 0.4221], ["C", 0.8333, 0.6667, 0.4221], ["C", 0.8333, 0.1667, 0.4221], ["Si", 1.0, 0.5, 0.3805], ["Si", 0.1667, 0.8333, 0.3805], ["Si", 0.0, 0.0, 0.3805], ["Si", 0.1667, 0.3333, 0.3805], ["Si", 0.3333, 0.6667, 0.3805], ["Si", 0.3333, 0.1667, 0.3805], ["Si", 0.5, 0.5, 0.3805], ["Si", 0.6667, 0.8333, 0.3805], ["Si", 0.5, 1.0, 0.3805], ["Si", 0.6667, 0.3333, 0.3805], ["Si", 0.8333, 0.6667, 0.3805], ["Si", 0.8333, 0.1667, 0.3805], ["C", 0.1667, 0.6667, 0.3667], ["C", 0.3333, 0.0, 0.3667], ["C", 0.1667, 0.1667, 0.3667], ["C", 0.3333, 0.5, 0.3667], ["C", 0.5, 0.8333, 0.3667], ["C", 0.5, 0.3333, 0.3667], ["C", 0.6667, 0.6667, 0.3667], ["C", 0.8333, 0.0, 0.3667], ["C", 0.6667, 0.1667, 0.3667], ["C", 0.8333, 0.5, 0.3667], ["C", 0.0, 0.8333, 0.3667], ["C", 0.0, 0.3333, 0.3667], ["H", 0.1667, 0.6667, 0.3432], ["H", 0.3333, 0.0, 0.3432], ["H", 0.1667, 0.1667, 0.3432], ["H", 0.3333, 0.5, 0.3432], ["H", 0.5, 0.8333, 0.3432], ["H", 0.5, 0.3333, 0.3432], ["H", 0.6667, 0.6667, 0.3432], ["H", 0.8333, 0.0, 0.3432], ["H", 0.6667, 0.1667, 0.3432], ["H", 0.8333, 0.5, 0.3432], ["H", 0.0, 0.8333, 0.3432], ["H", 0.0, 0.3333, 0.3432], ["Si", 0.9987, 0.5006, 0.0011], ["Si", 0.1669, 0.8309, 0.0012], ["Si", 0.9926, 0.9931, 0.9986], ["Si", 0.1624, 0.3303, 0.0015], ["Si", 0.3313, 0.6629, 0.0007], ["Si", 0.331, 0.1651, 0.9968], ["Si", 0.4966, 0.4993, 0.0012], ["Si", 0.6609, 0.8318, 0.0004], ["Si", 0.4978, 0.9979, 0.9986], ["Si", 0.663, 0.3345, 0.9993], ["Si", 0.8268, 0.6626, 0.9999], ["Si", 0.8341, 0.1663, 0.9988], ["C", 0.1661, 0.6652, 0.0144], ["C", 0.3323, 0.0004, 0.0128], ["C", 0.1618, 0.1608, 0.0121], ["C", 0.3298, 0.497, 0.0146], ["C", 0.496, 0.8314, 0.0139], ["C", 0.4954, 0.3301, 0.0136], ["C", 0.6646, 0.667, 0.0144], ["C", 0.8306, 0.9977, 0.0133], ["C", 0.6654, 0.1668, 0.012], ["C", 0.8312, 0.4992, 0.0138], ["C", 0.997, 0.83, 0.0127], ["C", 0.9972, 0.333, 0.0143], ["Si", 0.1669, 0.6665, 0.0557], ["Si", 0.3338, 0.0009, 0.0547], ["Si", 0.1659, 0.1651, 0.0546], ["Si", 0.333, 0.4996, 0.0557], ["Si", 0.4993, 0.8332, 0.0553], ["Si", 0.4987, 0.3319, 0.0549], ["Si", 0.6665, 0.6669, 0.0555], ["Si", 0.8332, 0.9998, 0.055], ["Si", 0.6664, 0.1669, 0.0544], ["Si", 0.8326, 0.4997, 0.0553], ["Si", 0.9991, 0.8329, 0.055], ["Si", 0.9991, 0.3331, 0.0555], ["C", 0.1667, 0.5, 0.069], ["C", 0.3333, 0.8333, 0.069], ["C", 0.1667, 1.0, 0.069], ["C", 0.3333, 0.3333, 0.069], ["C", 0.5, 0.6667, 0.069], ["C", 0.5, 0.1667, 0.069], ["C", 0.6667, 0.5, 0.069], ["C", 0.8333, 0.8333, 0.069], ["C", 0.6667, 1.0, 0.069], ["C", 0.8333, 0.3333, 0.069], ["C", 0.0, 0.6667, 0.069], ["C", 0.0, 0.1667, 0.069], ["Si", 0.1667, 0.5, 0.1105], ["Si", 0.3333, 0.8333, 0.1105], ["Si", 0.1667, 1.0, 0.1105], ["Si", 0.3333, 0.3333, 0.1105], ["Si", 0.5, 0.6667, 0.1105], ["Si", 0.5, 0.1667, 0.1105], ["Si", 0.6667, 0.5, 0.1105], ["Si", 0.8333, 0.8333, 0.1105], ["Si", 0.6667, 1.0, 0.1105], ["Si", 0.8333, 0.3333, 0.1105], ["Si", 0.0, 0.6667, 0.1105], ["Si", 0.0, 0.1667, 0.1105], ["C", 0.1667, 0.6667, 0.1244], ["C", 0.3333, 0.0, 0.1244], ["C", 0.1667, 0.1667, 0.1244], ["C", 0.3333, 0.5, 0.1244], ["C", 0.5, 0.8333, 0.1244], ["C", 0.5, 0.3333, 0.1244], ["C", 0.6667, 0.6667, 0.1244], ["C", 0.8333, 0.0, 0.1244], ["C", 0.6667, 0.1667, 0.1244], ["C", 0.8333, 0.5, 0.1244], ["C", 0.0, 0.8333, 0.1244], ["C", 0.0, 0.3333, 0.1244], ["Si", 0.1667, 0.6667, 0.1658], ["Si", 0.3333, 0.0, 0.1658], ["Si", 0.1667, 0.1667, 0.1658], ["Si", 0.3333, 0.5, 0.1658], ["Si", 0.5, 0.8333, 0.1658], ["Si", 0.5, 0.3333, 0.1658], ["Si", 0.6667, 0.6667, 0.1658], ["Si", 0.8333, 0.0, 0.1658], ["Si", 0.6667, 0.1667, 0.1658], ["Si", 0.8333, 0.5, 0.1658], ["Si", 0.0, 0.8333, 0.1658], ["Si", 0.0, 0.3333, 0.1658], ["C", 1.0, 0.5, 0.1795], ["C", 0.1667, 0.8333, 0.1795], ["C", 0.0, 0.0, 0.1795], ["C", 0.1667, 0.3333, 0.1795], ["C", 0.3333, 0.6667, 0.1795], ["C", 0.3333, 0.1667, 0.1795], ["C", 0.5, 0.5, 0.1795], ["C", 0.6667, 0.8333, 0.1795], ["C", 0.5, 1.0, 0.1795], ["C", 0.6667, 0.3333, 0.1795], ["C", 0.8333, 0.6667, 0.1795], ["C", 0.8333, 0.1667, 0.1795], ["Si", 1.0, 0.5, 0.2211], ["Si", 0.1667, 0.8333, 0.2211], ["Si", 0.0, 0.0, 0.2211], ["Si", 0.1667, 0.3333, 0.2211], ["Si", 0.3333, 0.6667, 0.2211], ["Si", 0.3333, 0.1667, 0.2211], ["Si", 0.5, 0.5, 0.2211], ["Si", 0.6667, 0.8333, 0.2211], ["Si", 0.5, 1.0, 0.2211], ["Si", 0.6667, 0.3333, 0.2211], ["Si", 0.8333, 0.6667, 0.2211], ["Si", 0.8333, 0.1667, 0.2211], ["C", 0.1667, 0.6667, 0.2349], ["C", 0.3333, 0.0, 0.2349], ["C", 0.1667, 0.1667, 0.2349], ["C", 0.3333, 0.5, 0.2349], ["C", 0.5, 0.8333, 0.2349], ["C", 0.5, 0.3333, 0.2349], ["C", 0.6667, 0.6667, 0.2349], ["C", 0.8333, 0.0, 0.2349], ["C", 0.6667, 0.1667, 0.2349], ["C", 0.8333, 0.5, 0.2349], ["C", 0.0, 0.8333, 0.2349], ["C", 0.0, 0.3333, 0.2349], ["H", 0.1667, 0.6667, 0.2584], ["H", 0.3333, 0.0, 0.2584], ["H", 0.1667, 0.1667, 0.2584], ["H", 0.3333, 0.5, 0.2584], ["H", 0.5, 0.8333, 0.2584], ["H", 0.5, 0.3333, 0.2584], ["H", 0.6667, 0.6667, 0.2584], ["H", 0.8333, 0.0, 0.2584], ["H", 0.6667, 0.1667, 0.2584], ["H", 0.8333, 0.5, 0.2584], ["H", 0.0, 0.8333, 0.2584], ["H", 0.0, 0.3333, 0.2584], ["O", 0.1484, 0.3144, 0.6344], ["O", 0.3674, 0.3814, 0.8083], ["O", 0.8803, 0.5444, 0.7417], ["O", 0.4203, 0.6033, 0.7608], ["N", 0.6865, 0.9424, 0.9102], ["Ga", 0.5666, 0.3973, 0.6607], ["O", 0.1698, 0.6278, 0.7333], ["O", 0.7164, 0.8471, 0.6389], ["O", 0.2081, 0.2587, 0.6824], ["O", 0.9566, 0.3968, 0.8519], ["O", 0.4933, 0.9906, 0.9631], ["Ga", 0.7923, 0.7622, 0.8391], ["N", 0.0138, 0.0201, 0.6404], ["O", 0.8926, 0.8996, 0.8009], ["Ga", 0.6268, 0.6828, 0.7757], ["O", 0.0293, 0.6491, 0.6931], ["Si", 0.652, 0.1518, 0.652], ["Ga", 0.1447, 0.5207, 0.8415], ["Si", 0.5356, 0.46, 0.8223], ["O", 0.0411, 0.7095, 0.9166], ["Ga", 0.5926, 0.9624, 0.757], ["O", 0.7339, 0.522, 0.6827], ["O", 0.5108, 0.1495, 0.8374], ["O", 0.8839, 0.1484, 0.8079], ["N", 0.6296, 0.6381, 0.8148], ["O", 0.3241, 0.1585, 0.9611], ["O", 0.4438, 0.6591, 0.8854], ["O", 0.1942, 0.8455, 0.6369], ["Ga", 0.17, 0.6624, 0.9401], ["Si", 0.7461, 0.2311, 0.7173], ["O", 0.159, 0.4907, 0.9219], ["N", 0.3079, 0.3457, 0.9106], ["Si", 0.8645, 0.8688, 0.6548], ["Ga", 0.6136, 0.3671, 0.8871], ["O", 0.2595, 0.9475, 0.8568], ["O", 0.6119, 0.3833, 0.8045], ["Si", 0.3335, 0.3751, 0.7044], ["O", 0.7777, 0.3658, 0.8949], ["O", 0.4027, 0.5548, 0.7052], ["Ga", 0.667, 0.4627, 0.7209], ["O", 0.6419, 0.2863, 0.73], ["O", 0.5074, 0.4982, 0.638], ["N", 0.4546, 0.8262, 0.7304], ["Si", 0.7935, 0.9791, 0.8119], ["Si", 0.9744, 0.8208, 0.7827], ["O", 0.8039, 0.647, 0.9635], ["O", 0.8672, 0.8648, 0.6903], ["O", 0.3423, 0.7942, 0.9174], ["O", 0.1599, 0.8145, 0.9649], ["Si", 0.6729, 0.9706, 0.8734], ["Si", 0.2588, 0.2138, 0.8004], ["Ga", 0.5281, 0.8833, 0.9372], ["Ga", 0.309, 0.1684, 0.9206], ["Ga", 0.5927, 0.2014, 0.8019], ["O", 0.9506, 0.2547, 0.902], ["Si", 0.3358, 0.848, 0.6526], ["O", 0.1183, 0.171, 0.7804], ["O", 0.6612, 0.3641, 0.9637], ["O", 0.3074, 0.1807, 0.6369], ["Ga", 0.2233, 0.532, 0.7683], ["O", 0.3529, 0.1627, 0.7796], ["N", 0.4873, 0.92, 0.869], ["Ga", 0.1442, 0.346, 0.8941], ["O", 0.3262, 0.6519, 0.9642], ["O", 0.864, 0.716, 0.6394], ["Ga", 0.9959, 0.3413, 0.945], ["N", 0.4946, 0.9979, 0.6397], ["O", 0.0529, 0.3438, 0.7552], ["N", 0.1535, 0.9009, 0.7956], ["Ga", 0.7709, 0.4882, 0.7775], ["Ga", 0.0871, 0.7804, 0.8796], ["Ga", 0.3315, 0.4698, 0.9448], ["O", 0.6573, 0.8452, 0.9642], ["O", 0.9113, 0.3681, 0.7087], ["Si", 0.0861, 0.2119, 0.7482], ["O", 0.0097, 0.5063, 0.9645], ["Si", 0.8552, 0.2936, 0.8776], ["O", 0.8951, 0.6595, 0.7946], ["O", 0.7438, 0.1147, 0.7398], ["O", 0.2638, 0.9177, 0.7413], ["Si", 0.4928, 0.6906, 0.7287], ["O", 0.4748, 0.3602, 0.6975], ["N", 0.5029, 0.5075, 0.9639], ["O", 0.2048, 0.6814, 0.8678], ["O", 0.9642, 0.07, 0.7305], ["O", 0.3046, 0.8411, 0.6872], ["N", 0.5395, 0.4368, 0.8586], ["Si", 0.293, 0.8053, 0.7219], ["O", 0.6544, 0.9014, 0.7891], ["Si", 0.9933, 0.538, 0.7198], ["O", 0.796, 0.1587, 0.6364], ["Si", 0.8595, 0.8899, 0.7264], ["O", 0.1496, 0.9961, 0.9099], ["Ga", 0.4161, 0.4793, 0.8781], ["O", 0.2502, 0.3048, 0.7347], ["N", 0.9873, 0.8156, 0.8502], ["Si", 0.1658, 0.1875, 0.6503], ["Si", 0.1399, 0.9463, 0.8326], ["O", 0.7392, 0.1409, 0.864], ["N", 0.8547, 0.1697, 0.9615], ["O", 0.9703, 0.9632, 0.961], ["O", 0.2286, 0.4216, 0.8588], ["Ga", 0.9544, 0.3297, 0.7946], ["Ga", 0.9073, 0.5849, 0.6629], ["O", 0.4753, 0.0223, 0.7803], ["Si", 0.3069, 0.9935, 0.7739], ["N", 0.7514, 0.9147, 0.8472], ["Ga", 0.0584, 0.8705, 0.9397], ["O", 0.9838, 0.5115, 0.6375], ["O", 0.7793, 0.3157, 0.7861], ["O", 0.6353, 0.4989, 0.9155], ["O", 0.3356, 0.7041, 0.6386], ["N", 0.1207, 0.5114, 0.8015], ["O", 0.9507, 0.839, 0.7478], ["O", 0.6356, 0.5242, 0.7557], ["N", 0.6432, 0.3012, 0.6391], ["O", 0.4537, 0.1607, 0.8931], ["Ga", 0.8156, 0.9995, 0.942], ["O", 0.6738, 0.1483, 0.6864], ["Si", 0.4365, 0.0488, 0.865], ["Si", 0.6509, 0.5036, 0.9501], ["Si", 0.3678, 0.7553, 0.8835], ["O", 0.1627, 0.3383, 0.9654], ["O", 0.1924, 0.1188, 0.8303], ["N", 0.6782, 0.7831, 0.7362]]}, "structure_after_r2scan": {"lattice_angstrom": [[9.228, 5.328, 0.0], [-9.228, 5.328, 0.0], [0.0, 0.0, 45.553]], "sites_fractional": [["Si", 0.9978, 0.5039, 0.6028], ["Si", 0.1722, 0.8367, 0.6015], ["Si", 0.0048, 0.0067, 0.6012], ["Si", 0.164, 0.3352, 0.5997], ["Si", 0.3349, 0.6715, 0.6026], ["Si", 0.3321, 0.1702, 0.6007], ["Si", 0.5019, 0.5008, 0.6026], ["Si", 0.6763, 0.8375, 0.6033], ["Si", 0.5005, 0.0005, 0.6012], ["Si", 0.6627, 0.3287, 0.6014], ["Si", 0.8384, 0.6739, 0.6018], ["Si", 0.8302, 0.1677, 0.6011], ["C", 0.1671, 0.6679, 0.5879], ["C", 0.335, 0.0038, 0.5877], ["C", 0.1673, 0.1696, 0.5862], ["C", 0.335, 0.5039, 0.5893], ["C", 0.5055, 0.8346, 0.5889], ["C", 0.4996, 0.3349, 0.5876], ["C", 0.6694, 0.6693, 0.5888], ["C", 0.8366, 0.0037, 0.588], ["C", 0.6654, 0.1662, 0.5865], ["C", 0.8308, 0.5027, 0.589], ["C", 0.0045, 0.8379, 0.5884], ["C", 0.9974, 0.3367, 0.5882], ["Si", 0.1666, 0.6664, 0.5466], ["Si", 0.3338, 0.0009, 0.5462], ["Si", 0.1663, 0.1664, 0.5456], ["Si", 0.3339, 0.5012, 0.5469], ["Si", 0.5017, 0.8334, 0.5469], ["Si", 0.4998, 0.3334, 0.5463], ["Si", 0.667, 0.6669, 0.5468], ["Si", 0.8336, 0.0005, 0.5464], ["Si", 0.6659, 0.1662, 0.5458], ["Si", 0.8325, 0.5007, 0.5468], ["Si", 0.001, 0.834, 0.5464], ["Si", 0.9991, 0.334, 0.5465], ["C", 0.1667, 0.5, 0.5326], ["C", 0.3333, 0.8333, 0.5326], ["C", 0.1667, 1.0, 0.5326], ["C", 0.3333, 0.3333, 0.5326], ["C", 0.5, 0.6667, 0.5326], ["C", 0.5, 0.1667, 0.5326], ["C", 0.6667, 0.5, 0.5326], ["C", 0.8333, 0.8333, 0.5326], ["C", 0.6667, 1.0, 0.5326], ["C", 0.8333, 0.3333, 0.5326], ["C", 0.0, 0.6667, 0.5326], ["C", 0.0, 0.1667, 0.5326], ["Si", 0.1667, 0.5, 0.491], ["Si", 0.3333, 0.8333, 0.491], ["Si", 0.1667, 1.0, 0.491], ["Si", 0.3333, 0.3333, 0.491], ["Si", 0.5, 0.6667, 0.491], ["Si", 0.5, 0.1667, 0.491], ["Si", 0.6667, 0.5, 0.491], ["Si", 0.8333, 0.8333, 0.491], ["Si", 0.6667, 1.0, 0.491], ["Si", 0.8333, 0.3333, 0.491], ["Si", 0.0, 0.6667, 0.491], ["Si", 0.0, 0.1667, 0.491], ["C", 0.1667, 0.6667, 0.4772], ["C", 0.3333, 0.0, 0.4772], ["C", 0.1667, 0.1667, 0.4772], ["C", 0.3333, 0.5, 0.4772], ["C", 0.5, 0.8333, 0.4772], ["C", 0.5, 0.3333, 0.4772], ["C", 0.6667, 0.6667, 0.4772], ["C", 0.8333, 0.0, 0.4772], ["C", 0.6667, 0.1667, 0.4772], ["C", 0.8333, 0.5, 0.4772], ["C", 0.0, 0.8333, 0.4772], ["C", 0.0, 0.3333, 0.4772], ["Si", 0.1667, 0.6667, 0.4358], ["Si", 0.3333, 0.0, 0.4358], ["Si", 0.1667, 0.1667, 0.4358], ["Si", 0.3333, 0.5, 0.4358], ["Si", 0.5, 0.8333, 0.4358], ["Si", 0.5, 0.3333, 0.4358], ["Si", 0.6667, 0.6667, 0.4358], ["Si", 0.8333, 0.0, 0.4358], ["Si", 0.6667, 0.1667, 0.4358], ["Si", 0.8333, 0.5, 0.4358], ["Si", 0.0, 0.8333, 0.4358], ["Si", 0.0, 0.3333, 0.4358], ["C", 1.0, 0.5, 0.4221], ["C", 0.1667, 0.8333, 0.4221], ["C", 0.0, 0.0, 0.4221], ["C", 0.1667, 0.3333, 0.4221], ["C", 0.3333, 0.6667, 0.4221], ["C", 0.3333, 0.1667, 0.4221], ["C", 0.5, 0.5, 0.4221], ["C", 0.6667, 0.8333, 0.4221], ["C", 0.5, 1.0, 0.4221], ["C", 0.6667, 0.3333, 0.4221], ["C", 0.8333, 0.6667, 0.4221], ["C", 0.8333, 0.1667, 0.4221], ["Si", 1.0, 0.5, 0.3805], ["Si", 0.1667, 0.8333, 0.3805], ["Si", 0.0, 0.0, 0.3805], ["Si", 0.1667, 0.3333, 0.3805], ["Si", 0.3333, 0.6667, 0.3805], ["Si", 0.3333, 0.1667, 0.3805], ["Si", 0.5, 0.5, 0.3805], ["Si", 0.6667, 0.8333, 0.3805], ["Si", 0.5, 1.0, 0.3805], ["Si", 0.6667, 0.3333, 0.3805], ["Si", 0.8333, 0.6667, 0.3805], ["Si", 0.8333, 0.1667, 0.3805], ["C", 0.1667, 0.6667, 0.3667], ["C", 0.3333, 0.0, 0.3667], ["C", 0.1667, 0.1667, 0.3667], ["C", 0.3333, 0.5, 0.3667], ["C", 0.5, 0.8333, 0.3667], ["C", 0.5, 0.3333, 0.3667], ["C", 0.6667, 0.6667, 0.3667], ["C", 0.8333, 0.0, 0.3667], ["C", 0.6667, 0.1667, 0.3667], ["C", 0.8333, 0.5, 0.3667], ["C", 0.0, 0.8333, 0.3667], ["C", 0.0, 0.3333, 0.3667], ["H", 0.1667, 0.6667, 0.3432], ["H", 0.3333, 0.0, 0.3432], ["H", 0.1667, 0.1667, 0.3432], ["H", 0.3333, 0.5, 0.3432], ["H", 0.5, 0.8333, 0.3432], ["H", 0.5, 0.3333, 0.3432], ["H", 0.6667, 0.6667, 0.3432], ["H", 0.8333, 0.0, 0.3432], ["H", 0.6667, 0.1667, 0.3432], ["H", 0.8333, 0.5, 0.3432], ["H", 0.0, 0.8333, 0.3432], ["H", 0.0, 0.3333, 0.3432], ["Si", 0.0004, 0.4991, 0.0008], ["Si", 0.1682, 0.8297, 0.0011], ["Si", 0.995, 0.9918, 0.9987], ["Si", 0.1648, 0.3292, 0.0015], ["Si", 0.3328, 0.6618, 0.001], ["Si", 0.3333, 0.1639, 0.9975], ["Si", 0.499, 0.4986, 0.0012], ["Si", 0.6632, 0.8312, 0.0005], ["Si", 0.4992, 0.9962, 0.9984], ["Si", 0.6644, 0.3328, 0.9997], ["Si", 0.8283, 0.6612, 0.9999], ["Si", 0.836, 0.165, 0.9987], ["C", 0.1672, 0.6643, 0.0144], ["C", 0.3337, 0.9987, 0.0129], ["C", 0.1636, 0.1601, 0.0123], ["C", 0.3319, 0.4961, 0.0147], ["C", 0.4976, 0.8303, 0.014], ["C", 0.4972, 0.3295, 0.0139], ["C", 0.6665, 0.6665, 0.0144], ["C", 0.8326, 0.9968, 0.0134], ["C", 0.6668, 0.1653, 0.012], ["C", 0.8332, 0.498, 0.0138], ["C", 0.9985, 0.8286, 0.0127], ["C", 0.9992, 0.3321, 0.0142], ["Si", 0.1669, 0.6663, 0.0556], ["Si", 0.334, 0.0004, 0.0547], ["Si", 0.166, 0.1649, 0.0546], ["Si", 0.3333, 0.4994, 0.0557], ["Si", 0.4995, 0.8329, 0.0552], ["Si", 0.4989, 0.3319, 0.055], ["Si", 0.6668, 0.6668, 0.0554], ["Si", 0.8335, 0.9996, 0.0549], ["Si", 0.6665, 0.1665, 0.0543], ["Si", 0.8332, 0.4996, 0.0552], ["Si", 0.9993, 0.8325, 0.0549], ["Si", 0.9993, 0.333, 0.0553], ["C", 0.1667, 0.5, 0.069], ["C", 0.3333, 0.8333, 0.069], ["C", 0.1667, 1.0, 0.069], ["C", 0.3333, 0.3333, 0.069], ["C", 0.5, 0.6667, 0.069], ["C", 0.5, 0.1667, 0.069], ["C", 0.6667, 0.5, 0.069], ["C", 0.8333, 0.8333, 0.069], ["C", 0.6667, 1.0, 0.069], ["C", 0.8333, 0.3333, 0.069], ["C", 0.0, 0.6667, 0.069], ["C", 0.0, 0.1667, 0.069], ["Si", 0.1667, 0.5, 0.1105], ["Si", 0.3333, 0.8333, 0.1105], ["Si", 0.1667, 1.0, 0.1105], ["Si", 0.3333, 0.3333, 0.1105], ["Si", 0.5, 0.6667, 0.1105], ["Si", 0.5, 0.1667, 0.1105], ["Si", 0.6667, 0.5, 0.1105], ["Si", 0.8333, 0.8333, 0.1105], ["Si", 0.6667, 1.0, 0.1105], ["Si", 0.8333, 0.3333, 0.1105], ["Si", 0.0, 0.6667, 0.1105], ["Si", 0.0, 0.1667, 0.1105], ["C", 0.1667, 0.6667, 0.1244], ["C", 0.3333, 0.0, 0.1244], ["C", 0.1667, 0.1667, 0.1244], ["C", 0.3333, 0.5, 0.1244], ["C", 0.5, 0.8333, 0.1244], ["C", 0.5, 0.3333, 0.1244], ["C", 0.6667, 0.6667, 0.1244], ["C", 0.8333, 0.0, 0.1244], ["C", 0.6667, 0.1667, 0.1244], ["C", 0.8333, 0.5, 0.1244], ["C", 0.0, 0.8333, 0.1244], ["C", 0.0, 0.3333, 0.1244], ["Si", 0.1667, 0.6667, 0.1658], ["Si", 0.3333, 0.0, 0.1658], ["Si", 0.1667, 0.1667, 0.1658], ["Si", 0.3333, 0.5, 0.1658], ["Si", 0.5, 0.8333, 0.1658], ["Si", 0.5, 0.3333, 0.1658], ["Si", 0.6667, 0.6667, 0.1658], ["Si", 0.8333, 0.0, 0.1658], ["Si", 0.6667, 0.1667, 0.1658], ["Si", 0.8333, 0.5, 0.1658], ["Si", 0.0, 0.8333, 0.1658], ["Si", 0.0, 0.3333, 0.1658], ["C", 1.0, 0.5, 0.1795], ["C", 0.1667, 0.8333, 0.1795], ["C", 0.0, 0.0, 0.1795], ["C", 0.1667, 0.3333, 0.1795], ["C", 0.3333, 0.6667, 0.1795], ["C", 0.3333, 0.1667, 0.1795], ["C", 0.5, 0.5, 0.1795], ["C", 0.6667, 0.8333, 0.1795], ["C", 0.5, 1.0, 0.1795], ["C", 0.6667, 0.3333, 0.1795], ["C", 0.8333, 0.6667, 0.1795], ["C", 0.8333, 0.1667, 0.1795], ["Si", 1.0, 0.5, 0.2211], ["Si", 0.1667, 0.8333, 0.2211], ["Si", 0.0, 0.0, 0.2211], ["Si", 0.1667, 0.3333, 0.2211], ["Si", 0.3333, 0.6667, 0.2211], ["Si", 0.3333, 0.1667, 0.2211], ["Si", 0.5, 0.5, 0.2211], ["Si", 0.6667, 0.8333, 0.2211], ["Si", 0.5, 1.0, 0.2211], ["Si", 0.6667, 0.3333, 0.2211], ["Si", 0.8333, 0.6667, 0.2211], ["Si", 0.8333, 0.1667, 0.2211], ["C", 0.1667, 0.6667, 0.2349], ["C", 0.3333, 0.0, 0.2349], ["C", 0.1667, 0.1667, 0.2349], ["C", 0.3333, 0.5, 0.2349], ["C", 0.5, 0.8333, 0.2349], ["C", 0.5, 0.3333, 0.2349], ["C", 0.6667, 0.6667, 0.2349], ["C", 0.8333, 0.0, 0.2349], ["C", 0.6667, 0.1667, 0.2349], ["C", 0.8333, 0.5, 0.2349], ["C", 0.0, 0.8333, 0.2349], ["C", 0.0, 0.3333, 0.2349], ["H", 0.1667, 0.6667, 0.2584], ["H", 0.3333, 0.0, 0.2584], ["H", 0.1667, 0.1667, 0.2584], ["H", 0.3333, 0.5, 0.2584], ["H", 0.5, 0.8333, 0.2584], ["H", 0.5, 0.3333, 0.2584], ["H", 0.6667, 0.6667, 0.2584], ["H", 0.8333, 0.0, 0.2584], ["H", 0.6667, 0.1667, 0.2584], ["H", 0.8333, 0.5, 0.2584], ["H", 0.0, 0.8333, 0.2584], ["H", 0.0, 0.3333, 0.2584], ["O", 0.1502, 0.3105, 0.6349], ["O", 0.3787, 0.3618, 0.8085], ["O", 0.9396, 0.5246, 0.7507], ["O", 0.4342, 0.5885, 0.7604], ["N", 0.6978, 0.9394, 0.9103], ["Ga", 0.5708, 0.3939, 0.6593], ["O", 0.1958, 0.6113, 0.7301], ["O", 0.7197, 0.8431, 0.6391], ["O", 0.2082, 0.2499, 0.6827], ["O", 0.9721, 0.3949, 0.8531], ["O", 0.4959, 0.9866, 0.963], ["Ga", 0.8017, 0.7464, 0.838], ["N", 0.015, 0.0153, 0.6406], ["O", 0.9068, 0.8859, 0.8014], ["Ga", 0.6434, 0.6594, 0.7752], ["O", 0.0258, 0.6401, 0.6963], ["Si", 0.6541, 0.1487, 0.6517], ["Ga", 0.16, 0.5052, 0.8408], ["Si", 0.5475, 0.4445, 0.8223], ["O", 0.0561, 0.7082, 0.916], ["Ga", 0.6114, 0.9542, 0.7568], ["O", 0.7344, 0.5113, 0.6831], ["O", 0.5154, 0.1373, 0.838], ["O", 0.9214, 0.145, 0.8112], ["N", 0.6333, 0.6235, 0.8148], ["O", 0.3294, 0.1567, 0.9619], ["O", 0.4576, 0.6495, 0.886], ["O", 0.1981, 0.8426, 0.6374], ["Ga", 0.1786, 0.6592, 0.9405], ["Si", 0.7628, 0.2245, 0.7166], ["O", 0.1663, 0.4855, 0.9216], ["N", 0.3198, 0.3428, 0.9112], ["Si", 0.8671, 0.8621, 0.655], ["Ga", 0.623, 0.3528, 0.8875], ["O", 0.2672, 0.9309, 0.8582], ["O", 0.6257, 0.3698, 0.8041], ["Si", 0.3393, 0.3612, 0.704], ["O", 0.7873, 0.3518, 0.8953], ["O", 0.4194, 0.5408, 0.7051], ["Ga", 0.6503, 0.4336, 0.7193], ["O", 0.6693, 0.2857, 0.7325], ["O", 0.5098, 0.4963, 0.6382], ["N", 0.4741, 0.8169, 0.7297], ["Si", 0.8162, 0.9752, 0.8127], ["Si", 0.9848, 0.8029, 0.7831], ["O", 0.8051, 0.6427, 0.9635], ["O", 0.873, 0.8527, 0.6903], ["O", 0.3533, 0.787, 0.9171], ["O", 0.1631, 0.8125, 0.9648], ["Si", 0.6868, 0.9619, 0.8731], ["Si", 0.2708, 0.1944, 0.8008], ["Ga", 0.5391, 0.8849, 0.9371], ["Ga", 0.3172, 0.1666, 0.9215], ["Ga", 0.6013, 0.1839, 0.803], ["O", 0.9621, 0.2442, 0.9019], ["Si", 0.3402, 0.8437, 0.6525], ["O", 0.1334, 0.1518, 0.7799], ["O", 0.6628, 0.3601, 0.9642], ["O", 0.3092, 0.1783, 0.6368], ["Ga", 0.2361, 0.5154, 0.7675], ["O", 0.3652, 0.1419, 0.7806], ["N", 0.5004, 0.9107, 0.8691], ["Ga", 0.1561, 0.3399, 0.8943], ["O", 0.3271, 0.6483, 0.9647], ["O", 0.8658, 0.71, 0.6399], ["Ga", 0.0011, 0.3379, 0.9448], ["N", 0.4974, 0.9946, 0.6398], ["O", 0.0673, 0.3262, 0.7548], ["N", 0.1636, 0.88, 0.7964], ["Ga", 0.7882, 0.4657, 0.777], ["Ga", 0.0925, 0.7473, 0.8775], ["Ga", 0.3366, 0.4674, 0.9447], ["O", 0.662, 0.8457, 0.9644], ["O", 0.9256, 0.36, 0.707], ["Si", 0.1012, 0.1952, 0.7482], ["O", 0.014, 0.5033, 0.9642], ["Si", 0.8678, 0.2835, 0.8775], ["O", 0.8903, 0.6426, 0.7954], ["O", 0.7595, 0.1025, 0.7373], ["O", 0.2757, 0.896, 0.7424], ["Si", 0.5084, 0.6789, 0.729], ["O", 0.4743, 0.335, 0.6962], ["N", 0.5073, 0.5055, 0.9638], ["O", 0.2196, 0.6671, 0.8672], ["O", 0.9793, 0.0533, 0.7308], ["O", 0.3127, 0.8315, 0.6872], ["N", 0.5542, 0.4266, 0.8588], ["Si", 0.3105, 0.7919, 0.7216], ["O", 0.6822, 0.9116, 0.7894], ["Si", 0.013, 0.5256, 0.7209], ["O", 0.7978, 0.1552, 0.6364], ["Si", 0.8722, 0.8738, 0.7269], ["O", 0.153, 0.0041, 0.9106], ["Ga", 0.4309, 0.4694, 0.8786], ["O", 0.2661, 0.2891, 0.7348], ["N", 0.9954, 0.7964, 0.8503], ["Si", 0.1661, 0.1818, 0.6503], ["Si", 0.1489, 0.9278, 0.8334], ["O", 0.7536, 0.1321, 0.8629], ["N", 0.8605, 0.1674, 0.9615], ["O", 0.9739, 0.9589, 0.9612], ["O", 0.2432, 0.4097, 0.859], ["Ga", 0.969, 0.3152, 0.7942], ["Ga", 0.9122, 0.5799, 0.6647], ["O", 0.4871, 0.0031, 0.7809], ["Si", 0.3183, 0.9721, 0.7749], ["N", 0.7657, 0.9029, 0.8475], ["Ga", 0.0684, 0.8707, 0.9386], ["O", 0.9868, 0.5105, 0.6381], ["O", 0.7883, 0.2896, 0.788], ["O", 0.6403, 0.4863, 0.9154], ["O", 0.3383, 0.6999, 0.6384], ["N", 0.137, 0.4963, 0.8011], ["O", 0.9631, 0.8212, 0.748], ["O", 0.6614, 0.5112, 0.7546], ["N", 0.6452, 0.2964, 0.6386], ["O", 0.4619, 0.1487, 0.8937], ["Ga", 0.8254, 0.9975, 0.9423], ["O", 0.675, 0.1489, 0.6863], ["Si", 0.4446, 0.0365, 0.8658], ["Si", 0.6541, 0.4988, 0.9501], ["Si", 0.3822, 0.7459, 0.8837], ["O", 0.1675, 0.3366, 0.9653], ["O", 0.2024, 0.1001, 0.8305], ["N", 0.6924, 0.767, 0.7374]]}, "definitions": "The barrier for holes is the channel's valence edge less the insulator's, and that for electrons is the insulator's conduction edge less the channel's. By our own rule, the glass's valence edge passes over one filled level for every 20 anions, which in oxides usually puts it 0.2 to 0.7 eV under the highest, and with nitrogen can put it further. Its conduction edge passes over up to as many empty levels that are spread over fewer than ten atoms.", "run_times": ["r²SCAN and HSE06 on the channel's crystal (8 atoms): 8 s on 16 vCPUs (Intel Xeon).", "melt, quench and vibrations of the glass with PET-MAD, 6 runs (124 atoms): 2,736 to 2,881 s each on 4 vCPUs (AMD EPYC).", "r²SCAN relaxation of the glass in the DFT code, 6 runs (124 atoms): 181 to 473 s each on 16 vCPUs (AMD EPYC, Intel Xeon).", "levels of the glass in the DFT code, once with HSE06 and twice with dielectric-dependent PBE0, 6 runs (124 atoms): 323 to 810 s each on 16 vCPUs (AMD EPYC, Intel Xeon).", "melt and quench of the insulator on the channel with PET-MAD, 10 runs (293 atoms): 698 to 1,502 s each on 16 vCPUs (AMD EPYC, Intel Xeon).", "r²SCAN relaxation of the stack in the DFT code, 10 runs (389 atoms): 133 to 384 s each on 16 vCPUs (AMD EPYC, Intel Xeon)."]}